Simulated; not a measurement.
{"formula": "Rb2IrAgH6", "space_group": "P-3m1", "property": "relaxed structure and formation energy", "method": {"name": "r²SCAN", "program": "dft", "known_error": "On compounds other than oxides and halides in our tests, it missed measured formation enthalpies by 0.06 eV per atom and volumes by 1.6% on average. Its competing phases and elements may have used any of our builds. Put on one zero, their energies agreed within 0.13 meV per atom in nine of ten, but about one magnetic run in fifty ended in another state."}, "notes": ["A learned potential took the relaxation's first steps, and DFT finished it. No distortion of lower symmetry was looked for, except any that an order of spins or orbitals brings, so the crystal may be unstable against one.", "The values with spin–orbit coupling rest on a further run, with no atom moved. All the others leave it out.", "The hull is built from a list of measured and predicted phases of these elements, in the same method. Most of those were relaxed by a learned potential and then loosely by DFT, which in a few left the potential's cell as it was.", "In our tests the cohesive energies of 22 transition metals missed by 0.4 eV per atom on average, and a compound carries its elements' errors in proportion.", "The formation energy leaves out zero-point energy, which matters with so much hydrogen.", "The formation energy is relative to bcc Rb, fcc Ir, fcc Ag and H₂ molecules.", "Our list of phases has no other structure of this formula, so none was compared.", "The gap in r²SCAN is typically 20 to 30% too narrow, by our tests.", "With spin–orbit coupling a gap in r²SCAN is usually too narrow, so it needn't be nearer the real one than the gap without."], "values": {"formation_energy_eV_per_atom": -0.338, "energy_above_hull_meV_per_atom": 14, "cohesive_energy_eV_per_atom": 2.89, "band_gap_eV": 3.19, "gap_is_direct": false, "least_direct_gap_eV": 3.28, "density_g_per_cm3": 4.81, "volume_Å3_per_atom": 16.48, "magnetic_order": "none", "formation_energy_with_spin_orbit_eV_per_atom": -0.337, "band_gap_with_spin_orbit_eV": 3.05, "least_direct_gap_with_spin_orbit_eV": 3.25, "dimensions_of_bonding": 3, "is_polar": false, "nearest_neighbours_Å": {"Ir–H": 1.68, "Ag–H": 2.25, "Rb–H": 2.98}, "neighbours": {"Rb": "9 H (3 at 2.98 and 6 at 3.01 Å)", "Ir": "6 H at 1.68 Å and 2 Ag at 2.68 Å (Ag–Ir–Ag 180°) [IrH₆ octahedron]", "Ag": "6 H at 2.25 Å and 2 Ir at 2.68 Å (Ir–Ag–Ir 180°)", "H": "1 Ir at 1.68 Å, 1 Ag at 2.25 Å and 3 Rb (1 at 2.98 and 2 at 3.01 Å)"}, "shortest_distances_of_other_pairs_Å": {"Rb–Ir": 3.66, "Rb–Ag": 3.72}, "lowest_mixture_of_other_formulas": [{"formula": "Rb2IrH7", "space_group": "P2_1", "share_of_atoms": 0.5, "formation_energy_eV_per_atom": -0.373, "structure_is_from": "our own calculations"}, {"formula": "Rb3Ir2H9", "space_group": "P6_3/mmc", "share_of_atoms": 0.233, "formation_energy_eV_per_atom": -0.393, "structure_is_from": "Alexandria"}, {"formula": "Rb3IrH6", "space_group": "Fm-3m", "share_of_atoms": 0.167, "formation_energy_eV_per_atom": -0.444, "structure_is_from": "OQMD"}, {"formula": "Ag", "share_of_atoms": 0.1}], "energy_above_that_mixture_meV_per_atom": 14}, "structure": {"cell": {"a": 5.96, "c": 5.358}, "sites": [["Rb", "2d", "1/3", "2/3", 0.2339], ["Ir", "1a", 0, 0, 0], ["Ag", "1b", 0, 0, 0.5], ["H", "6i", 0.1361, 0.8639, 0.8279]], "relaxed_in": "r²SCAN", "before_relaxation": {"source": "a calculated one from the Alexandria database", "space_group": "P-3m1", "cell": {"a": 5.947, "c": 5.381}, "sites": [["Rb", "2d", "1/3", "2/3", 0.235], ["Ir", "1a", 0, 0, 0], ["Ag", "1b", 0, 0, 0.5], ["H", "6i", 0.1382, 0.8618, 0.829]]}}, "notes_on_the_results": {"notes": ["Through its 6 H, Ir shares faces with 2 Ag. Through its 6 H, Ag shares faces with 2 Ir. That count leaves out Rb.", "The relaxed crystal is itself among the listed phases, one from Alexandria.", "No moments survive from a start with parallel spins.", "The band gap is indirect, from Γ to L. The least direct gap lies at L."]}, "run_times": {"relaxation_and_ground_state": ["The learned potential PET-MAD, first guess at the structure, which DFT may not use (10 atoms): 12 s on 4 vCPUs (Intel Xeon).", "r²SCAN single point, 3 runs (10 atoms): from 6 s (48 k-points) to 11 s (336 k-points) on 4 vCPUs, summing to 25 s.", "r²SCAN relaxation (10 atoms, 80 k-points, 6 steps): 9 s on 4 vCPUs (Intel Xeon).", "r²SCAN single point with band energies, 2 runs (10 atoms, 80 k-points): 6 s (bands at 16 k-points) and 11 s (bands at 52 k-points) on 4 vCPUs.", "r²SCAN+SOC single point with band energies (10 atoms, 48 k-points, bands at 9 k-points): 12 s on 4 vCPUs (AMD EPYC).", "r²SCAN+SOC single point with band energies (10 atoms, 48 k-points, with a search for the band edges over many further k-points): 7 s on 16 vCPUs (AMD EPYC).", "Together these used 6.9 vCPU-minutes."]}}